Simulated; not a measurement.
{"property": "binding energies and charge levels of a defect pair", "host": "wurtzite GaN", "formula": "GaN", "space_group": "P6_3mc", "defect": "B on a site of Ga next to B on a site of Ga", "symbol": "B_Ga–B_Ga", "method": "The defects' values and the gaps are calculated by DFT, and not measured. The main ones are the hybrid HSE06's, with r²SCAN's beside them where those were obtained. The program is the DFT code, a plane-wave PAW code, at 420 eV, with one mean-value k-point in each supercell. In every functional the cell is held at r²SCAN's lattice, and the host's sites and the distances between them are r²SCAN's. At each charge r²SCAN relaxed many starts in the small cell (sites, bonds made or broken, spins and random moves), and the best of those in the main cell. HSE06 then relaxed the best few at the charges that might be stable, with further starts where a carrier might settle on one atom. Charged cells have Kumagai and Oba's correction (Phys. Rev. B 89, 195205), by our own code, with the static permittivity. Band edges are the perfect crystal's in the same functional, a hybrid's from a coarse mesh plus r²SCAN's change to a fine one, and they aren't shifted to the measured gap. As a check of the size, r²SCAN's lowest structures were relaxed again in the large cell. There is no spin–orbit coupling, dispersion term or vibrational energy. Each run's spin is collinear and fixed. Open shells with no net spin were tried only on dangling bonds in a covalent crystal, or where some moments had turned over by themselves. Holes on separate anions were mostly tried only with parallel spins, so their net spin is undecided.", "known_error": "Against 60 measured levels of pairs, most of them in Si and none a deep one in an oxide, this method's HSE06 missed by 0.09 eV on average and by at most 0.42, so close levels or spins may be in the wrong order, and 14 of the 60 came out metastable or at or beyond a band's edge. Against 18 measured binding energies HSE06 missed by 0.21 eV on average and by at most 0.74, nearly always binding too strongly. Other functionals' values weren't checked against measurements. Levels in wide-gap oxides and nitrides are probably less sure, since they move with the share of exact exchange. The large cell moved about 95% of r²SCAN's levels and bindings by 0.09 eV or less, though it tends to move a layered host's further. Searching 61 defects again, with three times the random moves, found a lower state in HSE06 for 5 of them, by 0.2 to 0.5 eV, and at 7 of 183 stable charges.", "definitions": "The two parts are nearest neighbours of their kinds of site, and an interstitial lies beside its partner or on an atom beside it. A binding energy is the separate parts' energy less the pair's, so it's positive where they attract. At a fixed charge the parts share it in the cheapest way that their counted states allow, which may leave a hole (h⁺) or an electron (e⁻) to the crystal. At a given Fermi level each has its own stable charge, and electrons come and go at that level. A neutral defect is the lowest of its neutral state and its charged ones with their carriers given to the crystal, at the band's edge or self-trapped. Each charge has the lowest sites, shape and spin that were found for it, so a level may join states on unlike sites. Levels are thermodynamic. Stable charges, structures and unlabelled values are HSE06's. A level at or just beyond an edge is of a localised state, and may lie inside the real gap, above all where HSE06's is too narrow. Another functional's values are for the same charges, from its own valence band, and may lie outside its own gap. They're left out where no such state was obtained in it, or its lowest isn't counted. A state isn't counted if a carrier has over 30% of its weight spread on the far half of the atoms, so shallow, hydrogen-like levels are missing, and such a donor or acceptor shows as charged across the gap. Nor is one in which the host breaks down at an extreme charge, by joining its anions with more holes than the parts bring or by further atoms leaving their sites, though most that have a milder charge's shape do count, as do most pairs with v_O at +2. Such states weren't searched in full. A state's energy is its cell's less the perfect cell's, with its electrons exchanged at the valence band's top and no reservoir for its atoms. Its nearest atoms are in Å from its middle. An atom's moment is the spin in its share of the cell, which can be a neighbour's dangling bond's. A small v is a vacancy.", "notes_with_values_in_HSE06_unless_they_name_another_method": ["Some of these results are doubtful; see the notes after them."], "band_gap_eV": {"HSE06": 3.2, "r2SCAN": 2.35}, "binding_energies": {"at_fixed_charge": [{"reaction": "B_Ga(0) + B_Ga(+1) → B_Ga–B_Ga(+1)", "binding_eV": {"HSE06": 0.61, "r2SCAN": 0.57, "r2SCAN_in_the_large_cell": 0.6}}, {"reaction": "B_Ga(0) + B_Ga(0) → B_Ga–B_Ga(0)", "binding_eV": {"HSE06": -0.26, "r2SCAN": -0.24, "r2SCAN_in_the_large_cell": -0.22}}], "by_fermi_level_in_HSE06": [{"fermi_level": "the valence band's top", "reaction": "B_Ga(+1) + B_Ga(+1) + e⁻ → B_Ga–B_Ga(+1)", "binding_eV": {"HSE06": 0.57}}, {"fermi_level": "mid-gap", "reaction": "B_Ga(0) + B_Ga(0) → B_Ga–B_Ga(0)", "binding_eV": {"HSE06": -0.26}}, {"fermi_level": "the conduction band's bottom", "reaction": "B_Ga(0) + B_Ga(0) → B_Ga–B_Ga(0)", "binding_eV": {"HSE06": -0.26}}], "between_neutral_defects_in_HSE06": {"binding_eV": {"HSE06": -0.26}, "with_their_carriers_in_the_crystal": []}, "further_apart_in_r2SCAN": {"charge": 0, "about": "Some pairings beyond nearest neighbours, on the nearest pair's kinds of site, each relaxed once at its spin, with no search. A negative energy means that it's bound more strongly.", "pairings": [{"sites_apart_Å": 4.5, "energy_above_the_nearest_pair_eV": {"r2SCAN": -0.28}}, {"sites_apart_Å": 4.5, "energy_above_the_nearest_pair_eV": {"r2SCAN": -0.27}}, {"sites_apart_Å": 4.5, "energy_above_the_nearest_pair_eV": {"r2SCAN": -0.25}}]}}, "stable_charges_in_HSE06": [1, 0], "charge_transition_levels": [{"transition": "(+1/0)", "above_valence_band_eV": {"HSE06": 0.91, "r2SCAN": 0.4, "r2SCAN_in_the_large_cell": 0.38}, "below_conduction_band_in_HSE06_eV": 2.29}], "parts_alone": {"B_Ga": {"stable_charges_in_HSE06": [1, 0], "charge_transition_levels": [{"transition": "(+1/0)", "above_valence_band_eV": {"HSE06": 0.04, "r2SCAN": -0.42, "r2SCAN_in_the_large_cell": -0.44}, "below_conduction_band_in_HSE06_eV": 3.15}]}}, "states": [{"method": "HSE06", "charge": 2, "stable_for_fermi_levels_eV": null, "net_spin_μB": 2, "structure": "One B lies 0.51 Å from a 4-fold site of Ga, with 3 N at 1.52 to 1.54 Å. One B lies 0.79 Å from a 4-fold site of Ga, with 2 N at 1.33 to 1.39 Å. Those two atoms are 3.13 Å apart. Its largest moments, in μB, are 0.84 on N and 0.82 on N.", "energy_eV": {"HSE06": 7256.811}, "of_which_Kumagai_Oba_correction_eV": 0.287}, {"method": "HSE06", "charge": 1, "stable_for_fermi_levels_eV": [0.0, 0.91], "net_spin_μB": 1, "structure": "One B lies 0.54 Å from a 4-fold site of Ga, with 3 N at 1.52 to 1.53 Å. One B lies on a 4-fold site of Ga, with 4 N at 1.60 to 1.66 Å. Those two atoms are 3.73 Å apart. Its largest moments, in μB, are 0.82 on N.", "energy_eV": {"HSE06": 7255.322}, "of_which_Kumagai_Oba_correction_eV": -0.009, "nearest_atoms": ["B -1.86 0.12 0.09", "B 1.86 -0.12 -0.09", "N -1.49 1.43 -0.59", "N -2.81 -0.85 -0.59", "N -1.51 -0.07 1.56", "N 0.70 -1.03 -0.71", "N 1.78 1.42 -0.64", "N 3.18 -0.92 -0.64", "N 1.78 -0.12 1.57"], "next_state_found": {"method": "HSE06", "higher_by_eV": {"HSE06": 0.02}, "net_spin_μB": 1, "structure": "One B lies 0.53 Å from a 4-fold site of Ga, with 3 N at 1.52 to 1.53 Å. One B lies on a 4-fold site of Ga, with 4 N at 1.59 to 1.66 Å. Those two atoms are 3.72 Å apart. Its largest moments, in μB, are 0.81 on N."}}, {"method": "HSE06", "charge": 0, "stable_for_fermi_levels_eV": [0.91, 3.2], "net_spin_μB": 0, "structure": "One B lies on a 4-fold site of Ga, with 4 N at 1.60 to 1.81 Å. One B lies on a 4-fold site of Ga, with 4 N at 1.63 to 1.74 Å. Those two atoms are 3.06 Å apart.", "energy_eV": {"HSE06": 7256.233}, "of_which_Kumagai_Oba_correction_eV": 0, "nearest_atoms": ["B -0.76 0.44 -1.26", "B 0.76 -0.44 1.26", "N 0.53 -0.31 -1.84", "N 2.11 0.34 0.77", "N 0.77 -2.00 0.77", "N -2.16 -0.31 -1.77", "N -0.81 2.02 -1.78", "N 0.74 -0.43 2.97", "N -0.61 0.35 0.54"], "next_state_found": {"method": "HSE06", "higher_by_eV": {"HSE06": 0.03}, "net_spin_μB": 0, "structure": "One B lies 0.36 Å from a 4-fold site of Ga, with 3 N at 1.54 to 1.56 Å. One B lies on a 4-fold site of Ga, with 4 N at 1.57 to 1.71 Å. Those two atoms are 3.45 Å apart."}}], "search": {"charges_tried": [-2, -1, 0, 1, 2, 3, 4], "r2SCAN_relaxations_in_the_small_cell": 405, "r2SCAN_relaxations_in_the_main_cell": 47, "HSE06_relaxations": 15}, "host_crystal": {"lattice": "relaxed in r²SCAN", "primitive_cell_Å": ["3.1830 0.0000 0.0000", "-1.5915 2.7566 0.0000", "0.0000 0.0000 5.1833"], "atoms_Å": ["Ga 0.0000 1.8377 0.0001", "Ga 1.5915 0.9189 2.5917", "N 0.0000 1.8377 1.9530", "N 1.5915 0.9189 4.5447"], "static_permittivity_in_r2SCAN_xx_yy_zz": [9.6, 9.6, 10.6], "supercells": {"small": {"atoms": 72, "nearest_image_Å": 9.9}, "main": {"atoms": 156, "nearest_image_Å": 12.6, "matrix": [[3, -1, 1], [-2, -3, 2], [1, -2, -2]], "k_point": [0.23, 0.27, 0.25]}, "large": {"atoms": 312, "nearest_image_Å": 16.4}}}, "notes_on_the_results": {"notes_with_values_in_HSE06_unless_they_name_another_method": ["B_Ga–B_Ga(+2) has a state in which atoms of the host have joined or left their sites to take the further holes, which isn't counted. It would lie under the less positive charges for a Fermi level below 0.27 eV.", "B_Ga–B_Ga(+3) has a state in which atoms of the host have joined or left their sites to take the further holes, which isn't counted. It would lie under the less positive charges for a Fermi level below 0.04 eV."]}, "run_times": ["search of many r²SCAN relaxations, four at a time, in the small cell, 8 runs (72 atoms): 683 to 1,303 s each on 16 vCPUs (AMD EPYC).", "r²SCAN relaxation, in the main cell, 52 runs: 47 to 281 s each on 8 vCPUs (AMD EPYC).", "HSE06 band edges, in the primitive cell (4 atoms): 11 s on 32 vCPUs (AMD EPYC).", "r²SCAN band edges, in the primitive cell, 2 runs (4 atoms): 6 to 9 s each on 32 vCPUs (AMD EPYC).", "HSE06 relaxation, in the main cell, 16 runs: 6 to 21 s each on one H100.", "r²SCAN relaxation, in the large cell: 58 s on 32 vCPUs (AMD EPYC).", "r²SCAN relaxation, in the large cell, 2 runs: 5 to 9 s each on one H100."]}